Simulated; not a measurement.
{"stack_from_the_bottom_up": "Ta-terminated rock-salt TaN(111) | C54 TiSi2(001)", "subject": "The electrical resistance and the adhesion of a clean, sharp join of two conductors, as at the floor of a via in a chip's wiring.", "series": ["Sharp joins of C54 TiSi2 and rock-salt TaN (what changes is their faces or their orientation, and with those the strains of the match)", "Sharp joins with Ta-terminated rock-salt TaN(111) (what changes is the other conductor, and with it the match of the lattices)", "Sharp joins with C54 TiSi2(001) (what changes is the other conductor, and with it the match of the lattices)"], "method": {"structure": "Plane-wave PAW r²SCAN in our DFT code, at 0 K, with a smooth cutoff centred on 510 eV and no spin–orbit coupling. The slab has 101 atoms and 59 Å², with vacuum beyond it and a dipole correction. Its crystals share one plane lattice, at which each bulk was relaxed along the normal. Each lead's outer planes keep that bulk's spacing, and the upper ones move as one block. The rest was relaxed with 12 k-points in the plane and 0.2 eV of Gaussian smearing, without spin.", "search": "The learned potentials PET-MAD-XS and PET-MAD proposed forms, in 675 relaxations and short anneals. Those varied each crystal's translation and twin, and the number of each lead's atoms at its face (by whole formula units), which come from or go to its bulk. 2 of 2 independent searches ended within 0.01 J/m² of PET-MAD's lowest. r²SCAN relaxed 3 forms, and the lowest that kept both leads' crystals whole is given, whose start PET-MAD had put 0.03 J/m² over its own. The faces, their terminations and orientation, and the repeat were chosen, and not searched. The interfaces were kept sharp, so mixing and reaction weren't tried. A separate search, which let N move, follows the structure.", "resistance": "Landauer transmission at zero bias between two semi-infinite perfect crystals, from plane-wave PAW DFT in our DFT code, in r²SCAN, PBEsol, LAK (the meta-GGA of Lebeda, Aschebrock and Kümmel) and PBEsol+SOC (with spin–orbit coupling), all on one structure. The junction's potential comes from a slab of 218 atoms, with about 15 Å or more of each crystal, k-points that span 38 Å or more, a Gaussian smearing of 0.1 eV and no search for lower electronic states. Each crystal's potential comes from a bulk run of its own. The plane waves fade out smoothly around 510 eV in r²SCAN, 480 eV in PBEsol, 570 eV in LAK and 480 eV in PBEsol+SOC. The conductance per area, G, is averaged over the electrons' energies at 300 K, with the atoms at rest, and is summed over 100 inequivalent k-points in r²SCAN, on a fixed mesh of 14×14. With G₁ and G₂ the perfect crystals' ballistic conductances, the specific resistance is 1/G − (1/G₁ + 1/G₂)/2, a formula that takes the arriving electrons' directions to be randomised. 1 fΩ m² is 10⁻¹⁵ Ω m².", "adhesion": "The work of adhesion parts two materials. A bare lead is left with a perfect, pure face, for which any atoms come from or go to its bulk. Each half keeps the stack's plane lattice, and was shaken and relaxed by r²SCAN, with no search for reconstructions. The energies are single points with 28 k-points and 0.15 eV of smearing, extrapolated to none, each with a search for lower electronic states, which tries other magnetic orders in r²SCAN only. PBEsol and RPBE use r²SCAN's structures, scaled evenly to their own mean volume of the two leads."}, "checks_and_errors": {"resistance": "This method missed its lab check. On sharp joins of 27 pairs of elemental metals, the main method differed from the resistances measured in cold, mostly sputtered multilayers by a factor of 1.8 on average, with 16 too high, and several off by over threefold. A magnet counted by a quarter of the sum of its two spins' resistances. Without the 4 pairs that mix most in those samples the mean factor was 1.6. Where two pairs' measurements differ by over 75%, it ordered them rightly 83% of the time. Through a layer of h-BN it was many orders of magnitude under the one measurement, whose transferred sheet may not have been in clean contact. We found no usable measurement for a conducting liner, a residue or a compound's join. As a second code, SIESTA with TBtrans repeated 88 of our smaller junctions in PBEsol, on the same structures and by the same formula. Of those, 53 had a liner or residue, and 81 were drawn at random. It gave no result on 2 more. It hadn't finished 2 more. Our DFT code's whole resistance differed from SIESTA's by a median 1.9%, and by at most 17%.", "adhesion": "Works of adhesion missed our lab check, on 12 similar pairs, nearly all with Cu. Clean cells at 0 K differed from the measurements, most of which were made hot, by 99% of their size on average (10 too high).", "our_tests_of_these_stacks": "In 12 stacks, longer leads with refined k-points moved the resistance by under 4%, but by 9% through graphene. In eight, denser k-points moved the work by under 1%. Relaxing 4 Å more of each lead moved the work by up to 3%, and the resistance by up to 4% in six joins and by 5, 9 and 21% through three crystalline films. In 12 joins drawn at random, a search of twice the effort from another seed found a form over 0.01 J/m² lower once, by 0.02 J/m². Another orientation can change both values far more. ", "limits": "A real join is often rough, mixed or contaminated. A small repeat has no widely spaced misfit dislocations, and fixes the crystals' orientation and strain. Rock-salt TaN is an exception to that test of the relaxed depth. The given work keeps TaN's Ta face ideal, both in the stack and bare, though the bare face is only a local minimum. "}, "layers_in_r²SCAN": {"lower TaN": {"crystal": "rock salt", "surface_cells": 7, "principal_strains_in_the_plane_percent": [0.3, 0.0], "strain_along_the_normal_percent": -0.2}, "upper TiSi2": {"crystal": "C54", "axes_of_its_indices_A": [4.8, 8.2, 8.5], "surface_cells": 3, "principal_strains_in_the_plane_percent": [0.0, -0.3], "strain_along_the_normal_percent": 0.1, "least_angle_between_its_closest_rows_of_metal_or_Si_atoms_and_those_of_the_crystal_below_deg": 18}, "atoms_added_to_the_lower_and_the_upper_lead's_perfect_face": [0, 0]}, "resistance": {"by_method": {"r²SCAN": {"conductance_per_fOhm_m2": 0.274, "perfect_crystal's_ballistic_conductance_per_fOhm_m2": {"lower TaN": 1.68, "upper TiSi2": 0.541}, "percent_of_channels_reflected": {"lower TaN": 83.7, "upper TiSi2": 49.4}, "percent_that_must_reflect_for_want_of_a_channel_at_the_same_wavevector_of_this_cell": {"lower TaN": 68.0, "upper TiSi2": 0.0}, "change_in_the_resistance_on_every_other_k_point_percent": -0.3}, "PBEsol": {"conductance_per_fOhm_m2": 0.2819, "perfect_crystal's_ballistic_conductance_per_fOhm_m2": {"lower TaN": 1.69, "upper TiSi2": 0.54}, "percent_of_channels_reflected": {"lower TaN": 83.3, "upper TiSi2": 47.8}, "percent_that_must_reflect_for_want_of_a_channel_at_the_same_wavevector_of_this_cell": {"lower TaN": 68.0, "upper TiSi2": 0.0}, "change_in_the_resistance_on_every_other_k_point_percent": 0.4}, "LAK": {"conductance_per_fOhm_m2": 0.2708, "perfect_crystal's_ballistic_conductance_per_fOhm_m2": {"lower TaN": 1.68, "upper TiSi2": 0.545}, "percent_of_channels_reflected": {"lower TaN": 83.9, "upper TiSi2": 50.3}, "percent_that_must_reflect_for_want_of_a_channel_at_the_same_wavevector_of_this_cell": {"lower TaN": 68.0, "upper TiSi2": 0.0}, "change_in_the_resistance_on_every_other_k_point_percent": -0.8}, "PBEsol+SOC": {"conductance_per_fOhm_m2": 0.2778, "perfect_crystal's_ballistic_conductance_per_fOhm_m2": {"lower TaN": 1.58, "upper TiSi2": 0.539}, "percent_of_channels_reflected": {"lower TaN": 82.5, "upper TiSi2": 48.5}, "percent_that_must_reflect_for_want_of_a_channel_at_the_same_wavevector_of_this_cell": {"lower TaN": 66.0, "upper TiSi2": 0.0}, "change_in_the_resistance_on_every_other_k_point_percent": 0.2}}, "range_across_methods_as_percent_of_their_mean": 6.5, "what_it_adds_to_a_via_of_10_by_10_nm_in_r²SCAN_ohm": 24.3, "specific_resistance_if_the_join_scattered_every_electron_at_random_from_r²SCAN's_leads_fOhm_m2": 1.22, "from_a_separate_search_with_only_the_TaN's_outer_two_planes_free": {"form": "It's that search's lowest form with whole leads, and its interface may differ from the given form's.", "atoms_added_to_the_lower_and_the_upper_lead's_perfect_face": [0, 0]}}, "adhesion": {"lower TaN | upper TiSi2": {"work_of_adhesion_J_m2": {"r²SCAN": 4.39, "PBEsol": 4.57, "RPBE": 3.81}, "work_functions_of_the_parted_faces_in_r²SCAN_eV": {"lower half": 4.92, "upper half": 3.68}}}, "with_copper_for_comparison": {"Ta-terminated rock-salt TaN(111) | Cu(111)": {"work_of_adhesion_J_m2": {"r²SCAN": 3.99, "PBEsol": 4.25, "RPBE": 3.27}, "notes": ["These values are for the TaN's ideal Ta face. The lowest form that we found with N moved out from beneath such a face (2 N, where each plane has 9 sites) is 0.26 J/m² lower in r²SCAN (6% of that interface's work). Its resistance in fΩ m² is 1.72 in r²SCAN, 1.6 in PBEsol and 1.77 in LAK. Parting that form where it has such N takes 3.04 J/m² in r²SCAN, counted to bare TaN that keeps the moved N, and not to the ideal bare face, which mostly lies higher.", "It's that search's lowest form with whole leads, and its interface may differ from the given form's."]}, "Cu(111) | C54 TiSi2(001)": {"work_of_adhesion_J_m2": {"r²SCAN": 2.52, "PBEsol": 2.77, "RPBE": 1.93}}}, "bonds_and_charges_in_r²SCAN": {"lower TaN | upper TiSi2": {"spacing_of_the_two_first_layers_A": 2.25, "their_ranges_of_heights_A": [0.27, 0.56], "pairs_of_the_two_materials": {"N-Si": {"shortest_A": 3.52}, "N-Ti": {"shortest_A": 3.75}, "Ta-Si": {"shortest_A": 2.48, "within_3.07_A": {"per_nm2": 22.1, "mean_A": 2.7}}, "Ta-Ti": {"shortest_A": 2.67, "within_3.48_A": {"per_nm2": 10.2, "mean_A": 2.84}}}, "atoms_at_the_interface": {"lower TaN": {"Ta": {"atoms": 7, "mean_bader_charge_e": 1.06}}, "upper TiSi2": {"Ti": {"atoms": 3, "mean_bader_charge_e": 1.18}, "Si": {"atoms": 6, "mean_bader_charge_e": -0.82}}}}, "the leads' deeper relaxed planes": {"lower TaN": {"N": {"atoms": 14, "mean_bader_charge_e": -1.84}, "Ta": {"atoms": 14, "mean_bader_charge_e": 1.84}}, "upper TiSi2": {"Ti": {"atoms": 6, "mean_bader_charge_e": 1.25}, "Si": {"atoms": 12, "mean_bader_charge_e": -0.62}}}, "net_bader_charge_e_per_nm2": {"lower TaN": 2.3, "upper TiSi2": -2.3}}, "notes": ["These values are for the TaN's ideal Ta face. The lowest form that we found with N moved out from beneath such a face (2 N, where each plane has 7 sites) is 0.24 J/m² lower in r²SCAN (5% of that interface's work). Its resistance in fΩ m² is 2.79 in r²SCAN, 2.63 in PBEsol and 2.86 in LAK. Parting that form where it has such N takes 3.40 J/m² in r²SCAN, counted to bare TaN that keeps the moved N, and not to the ideal bare face, which mostly lies higher."], "structure": {"about": "The relaxed slab. Its first 21 atoms and its next 18 are perfect crystal, which the lower and the upper lead continue.", "cell_A": [[8.2451, 0.0, 0.0], [-4.141, 7.1298, 0.0], [0.0, 0.0, 33.0]], "atoms_A": [["N", 4.7, 4.086, 9.032], ["N", -0.001, 0.012, 9.032], ["N", -0.597, 3.067, 9.032], ["N", -1.194, 6.123, 9.032], ["N", 2.35, 2.049, 9.032], ["N", 1.753, 5.104, 9.032], ["N", 5.297, 1.03, 9.032], ["Ta", 2.934, 3.748, 7.766], ["Ta", 2.338, 6.804, 7.766], ["Ta", 5.882, 2.73, 7.766], ["Ta", -2.96, 5.785, 7.766], ["Ta", 0.584, 1.711, 7.766], ["Ta", -0.013, 4.767, 7.766], ["Ta", 3.531, 0.693, 7.766], ["N", 3.519, 5.448, 6.5], ["N", 7.063, 1.373, 6.5], ["N", -1.779, 4.429, 6.5], ["N", 1.765, 0.355, 6.5], ["N", 1.168, 3.411, 6.5], ["N", 0.572, 6.466, 6.5], ["N", 4.116, 2.392, 6.5], ["Ti", 1.952, 1.696, 24.17], ["Ti", 1.94, 6.449, 24.17], ["Ti", -2.177, 4.072, 24.17], ["Si", 0.554, 4.042, 24.17], ["Si", 4.683, 1.665, 24.17], ["Si", -3.574, 6.419, 24.17], ["Si", -0.779, 1.726, 24.17], ["Si", -0.791, 6.479, 24.17], ["Si", 3.337, 4.102, 24.17], ["Ti", 1.946, 4.072, 26.302], ["Ti", 6.074, 1.696, 26.302], ["Ti", -2.183, 6.449, 26.302], ["Si", -0.785, 4.102, 26.302], ["Si", 3.344, 1.726, 26.302], ["Si", 3.331, 6.479, 26.302], ["Si", 0.56, 1.665, 26.302], ["Si", 0.548, 6.419, 26.302], ["Si", 4.677, 4.042, 26.302], ["Ta", 2.265, 6.83, 15.528], ["Ta", 5.964, 2.838, 15.472], ["Ta", -3.069, 5.791, 15.359], ["Ta", 0.56, 1.674, 15.594], ["Ta", 0.053, 4.801, 15.473], ["Ta", 3.514, 0.592, 15.41], ["Ta", 2.986, 3.664, 15.322], ["N", 7.083, 1.388, 14.135], ["N", -1.778, 4.377, 14.111], ["N", 1.647, 0.464, 14.129], ["N", 1.047, 3.345, 14.18], ["N", 0.688, 6.462, 14.074], ["N", 4.254, 2.268, 14.215], ["N", 3.455, 5.554, 14.169], ["Ta", 5.319, 1.101, 12.768], ["Ta", 4.544, 4.034, 12.908], ["Ta", 8.183, 0.024, 12.729], ["Ta", -0.574, 2.987, 12.72], ["Ta", -1.207, 6.159, 13.185], ["Ta", 2.414, 2.195, 12.923], ["Ta", 1.861, 4.976, 12.898], ["N", 5.848, 2.891, 11.582], ["N", -2.85, 5.718, 11.765], ["N", 0.766, 1.66, 11.607], ["N", -0.03, 4.886, 11.802], ["N", 3.429, 0.608, 11.78], ["N", 2.944, 3.737, 11.391], ["N", 2.187, 6.723, 11.628], ["Ta", 4.143, 2.222, 10.447], ["Ta", 3.598, 5.568, 10.447], ["Ta", 7.074, 1.37, 10.417], ["Ta", -1.649, 4.512, 10.34], ["Ta", 1.798, 0.226, 10.326], ["Ta", 1.02, 3.455, 10.415], ["Ta", 0.445, 6.474, 10.339], ["Ti", 6.062, 1.526, 17.79], ["Ti", -2.054, 6.55, 17.767], ["Ti", 1.837, 4.115, 17.763], ["Si", 3.175, 1.896, 17.568], ["Si", 3.597, 6.481, 17.618], ["Si", -0.78, 3.684, 17.6], ["Si", 0.547, 6.405, 17.59], ["Si", 4.622, 4.092, 17.518], ["Si", 0.632, 1.65, 18.074], ["Ti", 4.016, 0.524, 19.806], ["Ti", 4.021, 5.248, 19.826], ["Ti", -0.142, 2.915, 19.974], ["Si", 2.592, 2.886, 19.892], ["Si", 6.78, 0.439, 19.93], ["Si", -1.497, 5.179, 19.831], ["Si", 1.326, 0.463, 19.997], ["Si", 1.275, 5.327, 19.877], ["Si", 5.385, 2.931, 19.84], ["Ti", 4.008, 2.886, 22.02], ["Ti", -0.106, 0.506, 22.056], ["Ti", -0.126, 5.249, 22.018], ["Si", 1.29, 2.916, 22.042], ["Si", 5.398, 0.543, 22.003], ["Si", -2.832, 5.304, 21.986], ["Si", 2.666, 0.465, 22.036], ["Si", 2.617, 5.221, 22.001], ["Si", -1.554, 2.832, 22.038]]}, "forms_with_N_moved_into_an_interface": {"method": "A separate search moved N from the plane just beneath the Ta face into the interface, and left vacancies. An N counts as moved if it ends beyond the outer Ta plane's mean height. In 270 relaxations, the learned potentials PET-MAD-XS and PET-MAD varied how many moved, their places and the crystals' translation. r²SCAN relaxed their lowest form for 3 counts of moved N. N wasn't taken from deeper planes or dissolved in a neighbour, so a lower form may well exist, and no barrier was calculated. The single points, transmissions and partings are made as for the given form, and the last two only where this one is lower.", "r²SCAN_energy_over_the_lowest_ideal_form_on_the_relaxations'_k_points_J_m2": {"1 N": -0.21, "2 N": -0.24, "3 N": -0.01}, "the_lowest": {"form": "At lower TaN | upper TiSi2, 2 N, for a plane's 7, lie 1.1 Å beyond the mean height of the TaN's outer Ta plane, and 1.9 Å from the nearest atom (Si) of the other material.", "single_point_energy_over_the_given_form_J_m2": {"r²SCAN": -0.24, "PBEsol": -0.18, "RPBE": -0.23}, "work_of_adhesion_with_the_moved_N_left_on_the_TaN_J_m2": {"lower TaN | upper TiSi2": {"r²SCAN": 3.4, "PBEsol": 3.62, "RPBE": 2.8}}, "notes": ["Its work is counted to a bare face that keeps that N, whereas the given form's is counted to the ideal one. So it can be the smaller though this stack is lower, and a cut that takes the N from the TaN wasn't tried.", "The TaN's distortion and the other material's face can change too, so the changes in energy and resistance needn't be the moved N's alone."], "structure": {"about": "The relaxed slab. Its first 21 atoms and its next 18 are perfect crystal, which the lower and the upper lead continue.", "cell_A": [[8.2451, 0.0, 0.0], [-4.141, 7.1298, 0.0], [0.0, 0.0, 33.0]], "atoms_A": [["N", 4.7, 4.086, 9.032], ["N", -0.001, 0.012, 9.032], ["N", -0.597, 3.067, 9.032], ["N", -1.194, 6.123, 9.032], ["N", 2.35, 2.049, 9.032], ["N", 1.753, 5.104, 9.032], ["N", 5.297, 1.03, 9.032], ["Ta", 2.934, 3.748, 7.766], ["Ta", 2.338, 6.804, 7.766], ["Ta", 5.882, 2.73, 7.766], ["Ta", -2.96, 5.785, 7.766], ["Ta", 0.584, 1.711, 7.766], ["Ta", -0.013, 4.767, 7.766], ["Ta", 3.531, 0.693, 7.766], ["N", 3.519, 5.448, 6.5], ["N", 7.063, 1.373, 6.5], ["N", -1.779, 4.429, 6.5], ["N", 1.765, 0.355, 6.5], ["N", 1.168, 3.411, 6.5], ["N", 0.572, 6.466, 6.5], ["N", 4.116, 2.392, 6.5], ["Ti", 3.079, 6.936, 24.226], ["Ti", -1.038, 4.559, 24.226], ["Ti", 3.091, 2.182, 24.226], ["Si", 5.822, 2.152, 24.226], ["Si", -2.435, 6.905, 24.226], ["Si", 1.693, 4.529, 24.226], ["Si", 0.348, 6.966, 24.226], ["Si", 4.476, 4.589, 24.226], ["Si", 0.36, 2.213, 24.226], ["Ti", -1.031, 2.182, 26.357], ["Ti", -1.044, 6.936, 26.357], ["Ti", 3.085, 4.559, 26.357], ["Si", 4.483, 2.213, 26.357], ["Si", -3.775, 6.966, 26.357], ["Si", 0.354, 4.589, 26.357], ["Si", 1.687, 6.905, 26.357], ["Si", -2.429, 4.529, 26.357], ["Si", 1.699, 2.152, 26.357], ["Ta", 2.359, 6.785, 15.454], ["Ta", 5.838, 2.675, 15.383], ["Ta", -2.957, 5.743, 15.312], ["Ta", 0.602, 1.63, 15.366], ["Ta", -0.023, 4.732, 15.557], ["Ta", 3.537, 0.736, 15.313], ["Ta", 2.895, 3.676, 15.356], ["N", 7.067, 1.399, 14.093], ["N", -1.76, 4.335, 14.147], ["N", 1.793, 0.251, 16.447], ["N", 1.054, 3.392, 14.114], ["N", 0.523, 6.557, 16.492], ["N", 4.157, 2.436, 14.02], ["N", 3.508, 5.352, 14.089], ["Ta", 5.248, 0.841, 13.021], ["Ta", 4.756, 4.085, 12.691], ["Ta", 0.169, -0.001, 13.019], ["Ta", -0.696, 3.148, 12.736], ["Ta", -1.191, 6.179, 12.979], ["Ta", 2.302, 1.93, 12.972], ["Ta", 1.591, 5.24, 13.077], ["N", 5.802, 2.491, 11.63], ["N", -2.936, 5.866, 11.545], ["N", 0.519, 1.727, 11.696], ["N", 0.023, 4.841, 11.584], ["N", 3.551, 0.691, 11.583], ["N", 2.844, 3.784, 11.761], ["N", 2.443, 6.771, 11.755], ["Ta", 4.041, 2.472, 10.358], ["Ta", 3.447, 5.433, 10.322], ["Ta", 7.051, 1.266, 10.344], ["Ta", -1.801, 4.33, 10.482], ["Ta", 1.679, 0.474, 10.347], ["Ta", 1.246, 3.352, 10.35], ["Ta", 0.729, 6.506, 10.33], ["Ti", -1.032, 6.808, 17.868], ["Ti", 3.237, 4.771, 17.822], ["Ti", -1.076, 2.136, 17.753], ["Si", 0.338, -0.003, 17.582], ["Si", -0.115, 4.49, 18.196], ["Si", 4.334, 2.216, 17.564], ["Si", -2.41, 4.379, 17.527], ["Si", 1.475, 2.969, 17.434], ["Si", 1.682, 6.944, 17.929], ["Ti", -3.093, 5.754, 19.826], ["Ti", 1.057, 3.344, 19.989], ["Ti", 5.121, 1.056, 19.923], ["Si", -0.365, 0.973, 19.926], ["Si", -0.371, 5.836, 20.103], ["Si", 3.736, 3.329, 19.876], ["Si", 2.404, 5.768, 19.987], ["Si", -1.706, 3.367, 19.954], ["Si", 2.396, 1.082, 19.912], ["Ti", 1.027, 0.999, 22.077], ["Ti", 1.033, 5.749, 22.113], ["Ti", 5.136, 3.363, 22.069], ["Si", 6.543, 1.035, 22.063], ["Si", -1.759, 5.776, 22.091], ["Si", 2.451, 3.42, 22.091], ["Si", 3.776, 5.708, 22.048], ["Si", -0.372, 3.342, 22.08], ["Si", 3.723, 0.941, 22.059]]}}}, "run_times": ["r²SCAN relaxation of a bulk crystal, in our DFT code, 2 runs (2 to 6 atoms): 6 to 27 s each on 8 vCPUs (AMD EPYC).", "r²SCAN relaxation of the bulk crystals on their common plane lattice, in our DFT code (2 atoms): 62 s on 16 vCPUs (AMD EPYC).", "search for the stack's forms with the learned potentials PET-MAD-XS and PET-MAD, 4 runs (101 atoms): 448 to 1,489 s each on 16 vCPUs (AMD EPYC).", "r²SCAN relaxation of the stack, in our DFT code, 4 runs (101 atoms): 904 to 1,507 s each on 16 vCPUs (AMD EPYC, Intel Xeon, Intel Xeon Platinum 8488C).", "r²SCAN single point, in our DFT code, 7 runs (45 to 101 atoms): 729 to 4,501 s each on 16 vCPUs (AMD EPYC, Intel Xeon, Intel Xeon 6975P-C).", "r²SCAN relaxation of one of the parted halves, in our DFT code, 2 runs (45 to 56 atoms): 34 to 603 s each on 16 vCPUs (AMD EPYC, Intel Xeon).", "PBEsol relaxation of a bulk crystal, in our DFT code, 2 runs (2 to 6 atoms): 12 to 28 s each on 16 vCPUs (AMD EPYC).", "PBEsol single point, in our DFT code, 6 runs (45 to 101 atoms): 135 to 936 s each on 16 vCPUs (AMD EPYC, AMD EPYC 9755, Intel Xeon, Intel Xeon 6975P-C).", "RPBE relaxation of a bulk crystal, in our DFT code, 2 runs (2 to 6 atoms): 11 to 38 s each on 16 vCPUs (AMD EPYC).", "RPBE single point, in our DFT code, 5 runs (45 to 101 atoms): 162 to 730 s each on 16 vCPUs (AMD EPYC, AMD EPYC 9755, Intel Xeon 6975P-C).", "RPBE single point, in our DFT code, in which at least one calculation stopped for want of memory: 919 s on 16 vCPUs (AMD EPYC).", "RPBE single point, in our DFT code (101 atoms): 34 s on one H100.", "r²SCAN transmission in our DFT code, 3 runs (197 to 218 atoms): 111 to 122 s each on one H100.", "PBEsol transmission in our DFT code, 3 runs (197 to 218 atoms): 94 to 113 s each on one H100.", "LAK transmission in our DFT code, 3 runs (197 to 218 atoms): 116 to 154 s each on one H100.", "PBEsol+SOC transmission in our DFT code, 2 runs (197 to 218 atoms): 527 to 702 s each on one H100.", "search for forms with N moved into an interface with the learned potentials PET-MAD-XS and PET-MAD (101 atoms): 438 s on 16 vCPUs (Intel Xeon).", "r²SCAN relaxation of the stack, in our DFT code, 3 runs (101 atoms): 21 to 31 s each on one H100.", "r²SCAN relaxation of one of the parted halves, in our DFT code, 2 runs (45 to 56 atoms): 16 to 18 s each on one H100."]}